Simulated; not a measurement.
{"formula": "Sc4Ru2In5", "space_group": "P2/m", "property": "Bader charges", "method": {"name": "r²SCAN, with Bader's analysis of the density", "program": "our DFT code", "known_error": "In our tests on over 100 crystals, our DFT code's and VASP's mean charges of an element differed by 0.01 e in the median, and by about 0.3 e at most, in perchlorates, where our DFT code's match a calculation with all the electrons."}, "notes": ["Sites are numbered by element in the order of the structure's list, and are given only where an element's atoms differ by 0.05 e or more.", "A Bader charge is not an oxidation state: in a salt it's usually smaller, and in an alloy it also counts how the atoms share the space.", "Our own script averages the atoms' charges, and gives any maximum of the density on a bond between two like atoms of a non-metal or metalloid to those atoms.", "Electrons between the atoms, as in an electride, count as an atom's unless the density has a maximum there."], "structure": {"cell": {"a": 7.574, "b": 3.277, "c": 9.409, "beta": 95.28}, "sites": [["Sc", "2m", 0.2991, 0, 0.5576], ["Sc", "2m", 0.3229, 0, 0.1476], ["Ru", "2n", 0.4168, 0.5, 0.3537], ["In", "1b", 0, 0.5, 0], ["In", "2n", 0.0446, 0.5, 0.333], ["In", "2n", 0.3285, 0.5, 0.8476]], "relaxed_in": "r²SCAN", "starting_structure": "a calculated one from the Open Quantum Materials Database"}, "values": {"mean_charges_e": {"Sc": 1.45, "Ru": -1.63, "In": -0.51}, "charges_of_unlike_sites_e": {"Sc1": 1.49, "Sc2": 1.42, "In1": -0.56, "In2": -0.46, "In3": -0.54}, "mean_basin_volumes_Å3": {"Sc": 11.9, "Ru": 23.5, "In": 27.6}}, "ground_state": {"method": "r²SCAN", "program": "our DFT code", "energy_above_hull_meV_per_atom": 32, "magnetic_order": "none"}, "run_times": {"this_property": ["Our DFT code, r²SCAN single point with Bader charges (11 atoms, 378 k-points): 20 s on 16 vCPUs (AMD EPYC)."]}}